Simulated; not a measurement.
{"formula": "CrP4", "space_group": "C2/c", "property": "sound speeds, the Debye temperature, and rough estimates of the thermal conductivity", "method": {"name": "Christoffel's equation for sound, starting from the crystal as relaxed in OFR2", "program": "VASP 6.6.1", "run_in": "OFR2", "by_quantity": ["Debye temperature, longitudinal speed of sound, transverse speed of sound: OFR2, from the elastic constants"], "in_general": "The elastic constants, from strained cells in the ground state's own method, give the speeds and the Debye temperature. Cahill's model gives the conductivity of a glass, and Slack's formula a rough one for the crystal, with no scattering calculated and the anharmonicity guessed from Poisson's ratio. In our test on 51 measured crystals, with r²SCAN's elastic constants, Slack's was typically off by a factor of 2.6, either way. The ground state's own program gives the stresses. Our own scripts fit the elastic constants to them, and apply the published formulas."}, "values": {"longitudinal_sound_speed_of_a_polycrystal_in_km/s": 8.33, "shear_sound_speed_of_a_polycrystal_in_km/s": 5.19, "Debye_mean_of_the_sound_speeds_in_km/s": 5.64, "highest_sound_speed_in_any_direction_in_km/s": 9.52, "lowest_sound_speed_in_any_direction_in_km/s": 4.21, "acoustic_impedance_of_a_polycrystal_in_MRayl": 32.8, "Debye_temperature_from_the_elastic_constants_in_K": 684, "least_lattice_thermal_conductivity_at_300_K_by_Cahill's_model_in_W/(m_K)": 1.31, "lattice_thermal_conductivity_at_300_K_by_Slack's_formula_in_W/(m_K)": null}, "structure": {"cell": {"a": 5.181, "b": 10.706, "c": 5.706, "beta": 110.52}, "sites": [["Cr", "4e", 0, 0.0603, 0.25], ["P", "8f", 0.2268, 0.2814, 0.8091], ["P", "8f", 0.2282, 0.4112, 0.3238]], "relaxed_in": "OFR2", "starting_structure": "a calculated one from the Materials Project"}, "notes_on_the_results": {"notes": ["Sound, from the elastic constants by VASP's OFR2: in a polycrystal 8.33 km/s lengthwise and 5.19 in shear, from a bulk modulus of 132 GPa, a shear modulus of 106 GPa and a density of 3.94 g/cm³. Its acoustic impedance is 32.8 MRayl.", "The three waves' speeds in km/s are 9.11, 6.27 and 4.72 along a; 8.73, 6.27 and 4.21 along b; 7.58, 5.10 and 4.50 along c. Over all directions they range from 4.21 to 9.52.", "Debye temperature: 684 K, from a mean speed of 5.64 km/s, which is over the single crystal's directions and weights the slowest waves most.", "Cahill's model gives 1.31 W/(m K) at 300 K for the conductivity that its lattice would have as a glass, which is roughly the least that it could have.", "In OFR2 it is a metal, whose electrons carry and scatter heat, so Slack's estimate is left out."]}, "run_times": {"this_calculation": ["The learned potential PET-OMat, finite-difference Hessian to precondition DFT's relaxation, 8 runs (10 atoms): 11 to 12 s each on 4 vCPUs (Intel Xeon), summing to 93 s.", "VASP, OFR2 relaxation in a fixed cell for the elastic constants, 8 runs (10 atoms, 1,210 k-points): from 7.3 min (3 steps) to 28 min (7 steps) on 32 vCPUs, summing to 2.2 h.", "Together these used 71 vCPU-hours."]}}